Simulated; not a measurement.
{"formula": "MgBeSe2", "space_group": "I-42d", "property": "point defect", "of": {"defect": "N on Se's site"}, "method": {"name": "HSE06 supercell at one k-point, with the atoms held where r²SCAN left them after a search in PBEsol, and corrected for its size", "program": "VASP 6.6.1, with our DFT code for the band gap and the permittivities, and pydefect 0.10.1 for the correction", "known_error": "Only two deep acceptors' levels were checked, which were 0.06 and 0.13 eV deeper than measured; it binds localised holes less deeply than our study in r²SCAN, by up to 2 eV in the widest gaps."}, "notes": ["Charges from +1 to −1 were calculated, in a supercell of 48 atoms whose images lie 10.4 Å apart. There, at one mean-value k-point, away from Γ, VASP relaxed nine defect structures with PBEsol, and then, with r²SCAN, the best at each charge that the defect held. A relaxation stops, often at its first step in the second functional, once it is predicted to gain under 4 meV more in the first or 8 meV in the second, and that gain is counted. One that runs out of steps may have up to 50 meV left. The size correction (after Kumagai and Oba) uses a static permittivity of 7.5 to 7.7 by axis.", "Only the nearest neighbours are listed, so longer bonds may be left out.", "The remaining notes are on the crystal's structure and ground state.", "The gap in r²SCAN is typically 20 to 30% too narrow, by our tests."], "caution": "Some of these results are doubtful; see the notes after them.", "values": {"host_band_gap_eV": 3.65, "stable_charges": null, "transition_levels": [{"charges": "+1/-1", "above_valence_band_eV": null, "below_conduction_band_eV": null}]}, "structure": {"cell": {"a": 5.644, "c": 10.715}, "sites": [["Mg", "4a", 0, 0, 0], ["Be", "4b", 0, 0, 0.5], ["Se", "8d", 0.2962, 0.25, 0.125]], "relaxed_in": "r²SCAN", "starting_structure": "a calculated one from the Alexandria database"}, "ground_state": {"method": "r²SCAN", "program": "our DFT code", "energy_above_hull_meV_per_atom": 44, "magnetic_order": "none"}, "notes_on_the_results": {"notes": ["VASP then ran HSE06 on three of the defect's structures and on the perfect cell, with the atoms held. Those are the states that were stable in r²SCAN or might become so, and the hybrid hasn't tested any other charge. The valence-band top is the perfect cell's highest level, moved by r²SCAN's step from its k-point to the true top, and the gap of 3.6 eV is HSE06's by our DFT code.", "As the Fermi level rises through the gap, the defect's charge seems to go from +1 to −1. (+1/−1) isn't settled: at a charge of 0, the study in r²SCAN, with self-interaction taken out, traps its hole, and the hybrid binds it less than that study does, and by under 0.6 eV if at all, on a structure from that study. Whatever that state's energy, the charges +1 and −1 cross 0.45 eV above the valence-band top and 3.20 eV below the conduction-band bottom, so the acceptor level is at least that deep. The charge of +1 may not be stable at all, since the state at a charge of 0 may lie lower.", "Counting from the valence-band top, the study from r²SCAN's energies, in the same gap, has (0/−1) at 0.87 eV. That study's energy at a charge of 0 isn't plain r²SCAN's, whose self-interaction tends to spread a carrier. The trapped hole's energy is taken from its orbital, as calculated in the same structure without that carrier.", "At a charge of −1, it has 2 Be at 1.64 Å and 2 Mg at 2.08 Å, where Se had 2 Be at 2.26 Å and 2 Mg at 2.57 Å. At a charge of +1, it has 1 Be at 1.64 Å, 1 Se at 2.00 Å and 2 Mg at 2.15 to 2.19 Å, where Se had 2 Be at 2.26 Å and 2 Mg at 2.57 Å (of which 1 Be is now 4.25 Å away), and lies 1.4 Å off the site.", "With self-interaction taken out, the study in r²SCAN traps a hole 0.87 eV from the valence-band top, at a charge of 0. Methods can differ by half an eV or more on such a carrier, even on one structure.", "These further numbers aren't settled. A state at a charge of 0 isn't counted, since a carrier is bound less than in r²SCAN with its self-interaction taken out. If it is counted, then by HSE06's own states, at +1, 0 and −1, the metastable (0/−1) lies 0.42 eV above the valence-band top.", "No starting structure put a second hole into the first one's distortion, so a state with two may lie lower than any here, which would deepen its level or add one.", "HSE06 often makes so wide a gap too narrow, by a few tenths of an eV or, in the widest, by over 2 eV, so levels may lie further from one edge or both than is given, and one just inside the true gap may be missed."]}, "run_times": {"this_property": ["Our DFT code, r²SCAN single point (8 atoms, 75 k-points): 3 s on 4 vCPUs (Intel Xeon 6975P-C).", "Our DFT code, HSE06 single point with band energies (8 atoms, 32 k-points, bands at 1 k-point): 23 s on 16 vCPUs (AMD EPYC).", "Our DFT code, r²SCAN single point with band energies (8 atoms, 5×5×5 k-mesh, bands at 4 k-points): 10 s on 4 vCPUs (AMD EPYC).", "Our DFT code, r²SCAN DFPT Γ-point phonons, permittivity and Born charges with their ground state (8 atoms, 75 k-points, further k-points of its own for the field's response): 20 s on 16 vCPUs (AMD EPYC).", "pydefect, finite-size charge corrections, 19 runs: 2 to 4 s each on 4 vCPUs (AMD EPYC), summing to 57 s.", "Its runs, timed or not, include those on the perfect crystal, and the semilocal search for the defect's structures."]}}